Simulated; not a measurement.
{"formula": "Bi2Te2O5(TeO3)2", "space_group": "P2_1/c", "property": "point defect", "of": {"defect": "Te vacancy", "site": ["Te", "4e", 0.3395, 0.1197, 0.926]}, "method": {"name": "r²SCAN supercell at one k-point, searched from several starting structures in PBEsol, corrected for its size, and set against HSE06's band edges", "program": "VASP 6.6.1, with our DFT code for the band edges and the permittivity, and pydefect 0.10.1 for the correction", "known_error": "This sort of defect wasn't checked systematically, but donors' levels deeper than 0.1 eV were 0.4 eV from measured ones on average, and anion vacancies' 0.6 eV; formation energies were 0.5 eV off for Schottky and Frenkel pairs, nearly all in halides, and a like calculation of neutral oxygen vacancies was 0.8 eV off."}, "notes": ["The band edges are HSE06's, by our DFT code, 4.1 eV apart. Aligned by the mean electrostatic potential, HSE06's valence-band top lies 0.50 eV below r²SCAN's, and its conduction-band bottom 0.27 eV above r²SCAN's, whose gap is 3.30 eV with the supercell's settings. These values leave out spin–orbit coupling, which narrows the ground state's gap by 0.27 eV. Unless it is said below, a deep level stays put while those edges move, so its depth changes by that edge's shift.", "Only the nearest neighbours are listed, so longer bonds may be left out.", "The remaining notes are on the crystal's structure and ground state.", "Without spin–orbit coupling, the gap in r²SCAN of a compound of Pb, Bi or Po can be far wider than the real one, as it is in PbTe and Bi₂Te₃.", "With spin–orbit coupling a gap in r²SCAN is usually too narrow, so it needn't be nearer the real one than the gap without."], "caution": "Some of these results are doubtful; see the notes after them.", "values": {"stable_charges": null, "transition_levels": null, "formation_energy_with_fermi_level_at_valence_band_top_eV": null, "formation_energy_with_fermi_level_in_mid_gap_eV": null}, "structure": {"cell": {"a": 7.019, "b": 8.015, "c": 19.64, "beta": 105.76}, "sites": [["Bi", "4e", 0.143, 0.1183, 0.0778], ["Bi", "4e", 0.347, 0.6106, 0.915], ["Te", "4e", 0.0351, 0.1643, 0.2542], ["Te", "4e", 0.1827, 0.6431, 0.0722], ["Te", "4e", 0.3395, 0.1197, 0.926], ["Te", "4e", 0.4874, 0.0846, 0.7424], ["O", "4e", 0.0571, 0.6762, 0.9702], ["O", "4e", 0.0637, 0.6466, 0.3444], ["O", "4e", 0.0991, 0.0717, 0.958], ["O", "4e", 0.2062, 0.5226, 0.7666], ["O", "4e", 0.2077, 0.154, 0.7493], ["O", "4e", 0.2439, 0.169, 0.3925], ["O", "4e", 0.321, 0.6544, 0.5836], ["O", "4e", 0.3673, 0.519, 0.0373], ["O", "4e", 0.3856, 0.6033, 0.1885], ["O", "4e", 0.4616, 0.1724, 0.0218], ["O", "4e", 0.4765, 0.224, 0.6649]], "relaxed_in": "r²SCAN", "starting_structure": "a measured one from the Crystallography Open Database"}, "ground_state": {"method": "r²SCAN", "program": "our DFT code", "energy_above_hull_meV_per_atom": 0, "magnetic_order": "none"}, "notes_on_the_results": {"notes": ["Charges from +2 to −4 were calculated, in a supercell of 136 atoms whose images lie 10.7 Å apart. There, at one mean-value k-point, away from Γ, VASP relaxed 48 defect structures with PBEsol, and then, with r²SCAN, the best at each charge that the defect held. A relaxation stops, often at its first step in the second functional, once it is predicted to gain under 4 meV more in the first or 8 meV in the second, and that gain is counted. One that runs out of steps may have up to 50 meV left. The size correction (after Kumagai and Oba) uses a static permittivity of 25 to 30 by axis. Of three sites it is on the one that is lowest at a charge of −4, by 0.13 and 0.45 eV in PBEsol. Its other charges were started only there, and on another site its levels may differ. Of the four sites that Te has, only three were calculated.", "The defect's levels aren't settled, since at a charge of −2 a run didn't finish or didn't settle.", "The study goes on without counting those runs of the defect, so none of the numbers below is settled. As the Fermi level rises through the gap, the defect's charge goes from +1 to 0, then −2, then −4. (+1/0) lies 0.23 eV above the valence-band top and 3.84 eV below the conduction-band bottom. (0/−2) lies 1.77 eV above the valence-band top and 2.30 eV below the conduction-band bottom. It takes more than one electron at once (negative U), and there the charge −1 lies 0.19 eV higher. (−2/−4) isn't settled: at a charge of −3, the search for a trapped hole found only one that has at most a quarter of its orbital on any one atom, and whose depth this method can't give. Such a carrier can still be a small polaron that one atom shares with its neighbours. By r²SCAN or r²SCAN+rVV10, with the self-interaction taken out, most that we examined had over two thirds of their orbital on seven atoms. Whatever that state's energy, the charges −2 and −4 cross 1.77 eV above the valence-band top and 2.29 eV below the conduction-band bottom. The charge of −2 may not be stable at all, since the state at a charge of −3 may lie lower.", "At a charge of −4, one O atom nearby moves 1.0 Å away from the site, and then has 1 Te at 1.94 Å and 1 Bi at 2.15 Å, while 2 other O atoms move 0.5 to 0.9 Å away from the site. At a charge of −2, one O atom nearby moves 1.0 Å away from the site, and then has 1 Te at 1.97 Å and 1 Bi at 2.13 Å, while 3 other O atoms move 0.5 to 0.9 Å. At a charge of 0, one O atom nearby moves 2.2 Å away from the site, and then has 1 Te at 1.84 Å. At a charge of +1, with one unpaired electron and 55% of the atoms' spin on two O, one O atom nearby moves 1.6 Å, and then has 1 O at 1.41 Å, while one other O atom moves 0.9 Å away from the site.", "Formation energy, not settled: 2.29 eV with the Fermi level in mid-gap (3.10 eV at the valence-band top and −5.84 eV at the conduction-band bottom), under the conditions of growth that favour the defect most, with a chemical potential, counted from the element at 0 K, of −0.88 eV for Te, in equilibrium with solid TeO₂ from the Materials Project and solid BiTeO₄ from the Materials Project. Under the conditions that favour it least, it costs 0.88 eV more. Where the energy is below zero, the defect would form until it had moved the Fermi level.", "At a charge of 0 the defect can capture an electron from the conduction-band bottom, which frees 2.11 eV. Its luminescence isn't settled, since its levels aren't, so these numbers are only for information. The atoms then move, by 6.4 amu^½ Å in mass-weighted distance, and give 1.61 eV to phonons, so the emission peaks at 0.50 eV. Of that relaxation, 0.18 eV is the correction for the cell's size, mostly for the ions' polarisation beyond it. The motion and its forces are only those within the cell. By the forces that set off that motion, the phonons' mean energy is 42 meV, and so the Huang–Rhys factor is 38. That makes the band 0.61 eV wide at half its height in the cold, and 0.75 eV at 300 K. The two states' parabolas cross 0.04 eV up, which is the classical barrier to capture without light. Any error in HSE06's gap passes into these energies. This capture is at the level (0/−1), 1.96 eV above the valence-band top and 2.11 eV below the conduction-band bottom. That isn't among the levels above, since the state at a charge of −1 misses being stable by 0.19 eV where it comes nearest. In that state, with one unpaired electron and 76% of the atoms' spin on two O and one Te, one O atom nearby moves 2.1 Å away from the site, and then has 1 Te at 1.83 Å.", "At a charge of +2, 0 and −2 at least one starting structure didn't settle, or rearranged the whole cell, and is left out. At a charge of −2 or above, the vacancy's holes can bond the anions around it in many ways. So further starting structures brought those anions together, or moved one towards the empty site. The most promising new structures, if any, were also relaxed in r²SCAN, and count where it finds them clearly lower. A still lower one isn't ruled out. (+1/0) lies inside r²SCAN's own valence band, and is in the gap only if it really stays put while that edge moves to HSE06's.", "These further numbers aren't settled. A state at a charge of −3 isn't counted, since a carrier might trap itself more deeply. If it is counted, then by r²SCAN's own states, at +2, +1, 0, −1, −2, −3 and −4, the metastable (−3/−4) lies 1.58 eV above the valence-band top. At a charge of −3 the search for a trapped hole found one that is bound by 1.66 eV, but only 25% of it lies on its leading atom. The distortion that traps the hole costs 1.07 eV, so that its light would peak at 1.34 eV.", "The remaining notes are on the crystal's structure and ground state.", "The ground state's band edges weren't searched for again with spin–orbit coupling, so its gap with that may be too wide."]}, "run_times": {"this_property": ["Our DFT code, r²SCAN single point (68 atoms, 12 k-points): 15 s on 16 vCPUs (AMD EPYC).", "Our DFT code, HSE06 single point with band energies (68 atoms, 4 k-points, bands at 3 k-points): 6.6 min on 32 vCPUs (AMD EPYC).", "Our DFT code, r²SCAN single point with band energies (68 atoms, 24 k-points, bands at 4 k-points): 29 s on 16 vCPUs (AMD EPYC).", "Our DFT code, r²SCAN DFPT Γ-point phonons, permittivity and Born charges with their ground state (68 atoms, 12 k-points, further k-points of its own for the field's response): 11 min on 16 vCPUs (AMD EPYC).", "Our DFT code, r²SCAN DFPT Γ-point phonons with their ground state (68 atoms, 40 k-points): 42 min on 16 vCPUs (AMD EPYC).", "pydefect, finite-size charge corrections, 48 runs: 2 to 9 s each on 4 vCPUs, summing to 2.3 min.", "Its runs, timed or not, include those on the perfect crystal, and any on an element, but not those behind its hull of competing phases."]}}